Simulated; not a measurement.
{"formula": "Zr6CP2", "space_group": "C2/m", "property": "plasma frequency and Fermi velocity", "method": {"name": "r²SCAN", "program": "The DFT code and BoltzTraP2 26.3.1", "known_error": "In our tests on 28 metals, its plasma frequencies missed the measured ones by 13% in the median and were mostly too high, most of all in the magnets Fe and FeSn, at 1.7 and 2.6 times the measured."}, "notes": ["BoltzTraP2 interpolated the bands from 896 irreducible k-points. The sums over the Fermi surface are at 300 K, without spin–orbit coupling. The plasma frequency is Drude's, unscreened. All electrons are taken to have one mean free path λ, which isn't calculated. Correlations that make electrons heavier are left out."], "structure": {"cell": {"a": 10.864, "b": 3.532, "c": 8.535, "beta": 90.64}, "sites": [["Zr", "4i", 0.0643, 0, 0.2517], ["Zr", "4i", 0.3597, 0, 0.4502], ["Zr", "4i", 0.365, 0, 0.0513], ["C", "2a", 0, 0, 0], ["P", "4i", 0.2456, 0, 0.749]], "relaxed_in": "r²SCAN", "starting_structure": "a calculated one from the Alexandria database"}, "values": {"plasma_frequency_eV": 2.9, "rms_fermi_velocity_1e5_m_per_s": 2.99, "resistivity_times_mean_free_path_1e-16_ohm_m2": 19.1, "lowest_plasma_frequency_eV": 2.09, "highest_plasma_frequency_eV": 3.86, "resistivity_times_mean_free_path_along_best_axis_1e-16_ohm_m2": 11.3, "resistivity_times_mean_free_path_along_worst_axis_1e-16_ohm_m2": 32.7}, "ground_state": {"method": "r²SCAN", "program": "dft", "energy_above_hull_meV_per_atom": 30, "magnetic_order": "none"}, "notes_on_the_results": {"notes": ["The plasma frequency is 3.86 eV along b, 2.46 at 15° from [101] and 2.09 at 23° from c, with a root mean square of 2.90. On their own k-mesh, these sums have 0.66 states per eV and atom at the Fermi level.", "The resistivity times λ is 11.3 × 10⁻¹⁶ Ω m² along b, 26.6 at 17° from the normal to the bc plane and 32.7 at 17° from c, with a harmonic mean of 19.1."]}, "run_times": {"this_property": ["r²SCAN single point with band energies, 5 runs (9 atoms, 288 k-points): from 10 s (bands at 124 k-points) to 15 s (bands at 896 k-points) on 16 vCPUs, summing to 64 s.", "BoltzTraP2, band interpolation and Boltzmann transport, 3 runs (9 atoms, 5 bands): from 3 s (124 irreducible k-points) to 4 s (896 irreducible k-points) on 4 vCPUs (Intel Xeon), summing to 10 s.", "Together these used 18 vCPU-minutes."]}}